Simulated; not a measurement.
{"formula": "Sr2(O2)F2", "space_group": "C2/m", "property": "orbital make-up of the electronic states", "method": {"name": "r²SCAN, with Löwdin's projections of the states", "program": "our DFT code", "known_error": "In our tests on 61 crystals, our DFT code and VASP agreed within 0.05 eV on a centre and 1 point on a share nine times in ten, but another choice of orbitals often changes a share by 10 to 60% of itself, and typically moves a centre by 0.1 eV, or by 0.3 for an early metal's d and 0.7 for a metal's p."}, "notes": ["Our DFT code projects the states on free atoms' orbitals, made orthogonal by Löwdin's method, and our own script averages over energy, so counts and shares are approximate.", "A shell's centre is the mean energy of the middle 80% of its filled states, over all its element's atoms, and its marks are the means around their 10% and 90% points. Its count includes its share of the bonds, so a formally empty shell has one too.", "What a shell has below the lowest energy that is counted, as in the 2s bands of N, O and F, is left out, so its count can be short.", "Energies are from the valence-band top, and states are counted down to −12 eV. A shell may have gaps between its marks, so its centre is a mean and needn't be a level. Weight in a distant band can pull a mark far out, and the centre too.", "The shares of the highest filled and the lowest empty state are means over any states that are degenerate with them. Those within 0.3 eV can differ, since a flatter band nearby can outweigh that state.", "The rest of the states lies in shells that aren't named, such as most elements' outer s, or in no orbital, as between the atoms. Most metals' empty p shells aren't projected on, so their neighbours' counts and shares take in part of that weight.", "The empty d shell of Sr is projected on for the shares, and not for the counts.", "The d shell of Sr is wide enough to take in part of the neighbours' states, so its weight in the filled states can be too high.", "The remaining notes are on the crystal's structure and ground state.", "The gap in r²SCAN is typically 20 to 30% too narrow, by our tests."], "structure": {"cell": {"a": 6.43, "b": 4.43, "c": 6.546, "beta": 93.71}, "sites": [["Sr", "4i", 0.1983, 0, 0.7594], ["O", "4g", 0, 0.3318, 0], ["F", "4i", 0.1845, 0, 0.3753]], "relaxed_in": "r²SCAN", "starting_structure": "a calculated one from the Open Quantum Materials Database"}, "values": {"filled_shells": {"O 2p": {"electrons_per_atom": 4.7, "centre_eV": -2.86, "lower_mark_eV": -5.4, "upper_mark_eV": -0.3}, "F 2p": {"electrons_per_atom": 5.8, "centre_eV": -4.24, "lower_mark_eV": -4.8, "upper_mark_eV": -3.7}}, "shares_within_0.3_eV_of_the_valence_band_top_percent": {"O 2p": 93, "Sr 4d": 4, "F 2p": 1, "the rest": 3}, "shares_within_0.3_eV_of_the_conduction_band_bottom_percent": {"O 2p": 54, "Sr 4d": 27, "F 2p": 1, "the rest": 18}, "shares_of_the_highest_filled_state_percent": {"O 2p": 95, "Sr 4d": 4, "the rest": 1}, "shares_of_the_lowest_empty_state_percent": {"O 2p": 50, "Sr 4d": 31, "F 2p": 1, "the rest": 19}}, "ground_state": {"method": "r²SCAN", "program": "our DFT code", "energy_above_hull_meV_per_atom": 22, "magnetic_order": "none"}, "run_times": {"this_property": ["Our DFT code, r²SCAN single point with density of states, 2 runs (6 atoms, 196 k-points, 2,025-point k-mesh for the density of states): 8 to 9 s each on 16 vCPUs (AMD EPYC).", "Of these, the runs added for the analysis of the shells (methods run: r²SCAN) used 2.4 vCPU-minutes.", "Of these, the runs added for the analysis of the band edges (methods run: r²SCAN) used 2.1 vCPU-minutes.", "A calculation may also rest on runs that weren't added for it."]}}